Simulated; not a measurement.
{"formula": "Na2LiSbCl6", "space_group": "R3", "property": "Mössbauer parameters", "of": {"nucleus": "121Sb"}, "method": {"name": "r²SCAN+rVV10", "program": "dft", "known_error": "In our tests its isomer shifts missed 16 measured ones by 0.5 mm/s on average, and its quadrupole couplings missed 83 measured ones of various elements, three of them Sb's, by 10% in the median."}, "notes": ["The parameters are for atoms at rest. Velocities are for the γ ray of 37.13 keV. The coupling is eQVzz, for the ground level's tabulated quadrupole moment Q of −543 mb (Stone, IAEA, INDC(NDS)-0833, 2021).", "The isomer shift is against InSb, from the density at the nucleus by a straight line that is fitted to the measured shifts of 16 sites. In our tests that line put InSb itself at +0.47 mm/s, and not at zero. How well it ranks similar crystals hasn't been tested.", "Spin–orbit coupling is left out, which can move the gradients at and beside Sb. In our tests it moved some heavy elements' by next to nothing, and Bi's in Bi₂Se₃ by over half.", "The remaining notes are on the crystal's structure and ground state.", "The gap of a halide in r²SCAN+rVV10 is typically 25 to 35% too narrow, by our tests.", "With spin–orbit coupling a gap in r²SCAN+rVV10 is usually too narrow, so it needn't be nearer the real one than the gap without."], "caution": "The crystal's structure or ground state is in some doubt; see the notes after the results.", "structure": {"cell": {"a": 6.784, "c": 18.097}, "sites": [["Na", "3a", 0, 0, 0], ["Na", "3a", 0, 0, 0.4966], ["Li", "3a", 0, 0, 0.2916], ["Sb", "3a", 0, 0, 0.801], ["Cl", "9b", 0.027, 0.7029, 0.8934], ["Cl", "9b", 0.0293, 0.3174, 0.3902]], "relaxed_in": "r²SCAN+rVV10", "starting_structure": "a calculated one from the Alexandria database"}, "values": {"sites": {"Sb": {"isomer_shift_mm_per_s": -10.87, "quadrupole_coupling_mm_per_s": 0.03, "Vzz_1e21_V_per_m2": -0.074, "asymmetry": 0, "Vzz_axis": "along c"}}}, "ground_state": {"method": "r²SCAN+rVV10", "program": "dft", "energy_above_hull_meV_per_atom": 38, "magnetic_order": "none"}, "notes_on_the_results": {"notes": ["By Löwdin's projections, Sb's valence shell holds 1.96 s and 1.91 p electrons, of which the p orbital along the axis of Vzz holds 0.64 electrons, and the two across it 0.63 each on average. These counts move charge from anions to cations, so they compare only between sites with like neighbours, and to about 0.03 electron. In our tests an imbalance of under 0.2 electron followed the gradient poorly. In a few test crystals an s electron was worth about −19 mm/s of shift, and a p electron +1.", "The remaining notes are on the crystal's structure and ground state.", "The crystal's relaxation moved far from the starting structure."]}, "run_times": {"this_property": ["r²SCAN+rVV10 single point with electric field gradients (10 atoms, 196 k-points): 26 s on 4 vCPUs (Intel Xeon).", "r²SCAN+rVV10 single point (10 atoms, 196 k-points): 18 s on 4 vCPUs (AMD EPYC).", "Together these used 2.9 vCPU-minutes."]}}